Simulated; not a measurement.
{"material": "amorphous Y₀.₇Ga₀.₃O₀.₉₁N₀.₃₉ on 4H-SiC", "family": "amorphous insulators on GaN and silicon carbide", "design": {"channel": "4H-SiC", "host": "Y", "guest": "Ga", "share": 0.3, "nitrogen": 0.3}, "what": "one periodic stack of amorphous Y₀.₇Ga₀.₃O₀.₉₁N₀.₃₉ and 4H-SiC(0001), with two interfaces", "formula": "Ga13Y31C120H24N20O48Si120", "method": "Quenched from the melt with the learned potential PET-MAD, and partly relaxed in r²SCAN with the channel's inner planes held. The barriers use this stack's line-up, HSE06 edges for the channel, and dielectric-dependent PBE0 edges for the vibrating glass. The channel is two mirrored halves, whose backs are capped with hydrogen and face each other across a gap.", "check_against_measurements": {"summary": "Barriers for holes were compared with 18 photoemission values from three groups, mostly of simple oxides on GaN. A change of insulator within one group's values was 0.63 eV off, against 1.03 eV for predicting no change, but among the metal oxides alone it was hardly better than predicting no change. Barriers for electrons failed the same check (1.6 eV off, no better than no change), and oxynitrides, the interface's own dipole and the other properties are unchecked.", "properties": {"barrier for holes": {"bar": "missed, with an error in a change of 0.63 eV, where 0.5 was allowed and predicting no change gives 1.03", "least_change_taken_as_resolved": "0.65 eV"}}, "failed": {"barrier for electrons": "an error in a change of 1.63 eV, against a bar of 0.50 and 1.60 for predicting no change"}}, "known_limit": "Against 12 measured cases on GaN and SiC, ten of this method's conduction edges were within about 0.8 eV, as often high as low. MgO's was about 3 eV too low, and that of an oxide of Al and Ti 1.5 eV too high. So a change in the barrier for electrons between insulators was no better than predicting none.", "caveats": ["By our own rule, a cell is partly crystallised if its cations' strongest Bragg peak is over half a perfect crystal's. Glassy ones have 0.15 to 0.4 of it, and some lie between.", "The hybrid's gaps of these glasses can miss those of real films by about 2 eV either way. Silica's is 9.9 eV against a measured 8.9 (Afanas'ev and Stesmans, 2000), and MgO's barriers on GaN are 2.3 eV for holes and 0.1 for electrons, against a measured 1.2 and 2.8 (Supardan and colleagues, 2019)."], "quench_ps": 13.8, "partly_crystallised": false, "strongest_bragg_peak_of_the_cations": 0.263, "barriers_ev": {"electrons": -0.4, "holes": 1.2}, "r2scan_gap_at_one_k_point_ev": 1.959, "largest_force_left_ev_angstrom": 0.062, "structure_from_learned_potential": {"lattice_angstrom": [[9.228, 5.328, 0.0], [-9.228, 5.328, 0.0], [0.0, 0.0, 47.281]], "sites_fractional": [["Si", 0.0075, 0.5078, 0.5817], ["Si", 0.1698, 0.8412, 0.5785], ["Si", 0.0015, 0.0054, 0.5829], ["Si", 0.17, 0.3371, 0.5802], ["Si", 0.3373, 0.6703, 0.5787], ["Si", 0.3369, 0.1769, 0.5797], ["Si", 0.51, 0.51, 0.5792], ["Si", 0.6721, 0.8383, 0.5769], ["Si", 0.4996, 0.9983, 0.5796], ["Si", 0.6665, 0.3343, 0.579], ["Si", 0.8374, 0.6711, 0.579], ["Si", 0.8358, 0.1727, 0.5822], ["C", 0.1707, 0.6723, 0.5664], ["C", 0.337, 0.0076, 0.5665], ["C", 0.1675, 0.1696, 0.5672], ["C", 0.3375, 0.5035, 0.5667], ["C", 0.5018, 0.835, 0.5654], ["C", 0.5036, 0.3395, 0.566], ["C", 0.6732, 0.672, 0.5649], ["C", 0.8384, 0.0078, 0.5669], ["C", 0.6671, 0.1674, 0.5668], ["C", 0.8369, 0.502, 0.5673], ["C", 0.0023, 0.8393, 0.5668], ["C", 0.0034, 0.3387, 0.5677], ["Si", 0.1669, 0.667, 0.5264], ["Si", 0.3341, 0.0017, 0.5264], ["Si", 0.166, 0.1666, 0.5269], ["Si", 0.3337, 0.5003, 0.5265], ["Si", 0.5, 0.8337, 0.5258], ["Si", 0.5004, 0.3341, 0.5262], ["Si", 0.6678, 0.6672, 0.5257], ["Si", 0.8351, 0.0023, 0.5269], ["Si", 0.6669, 0.1665, 0.5267], ["Si", 0.8342, 0.5, 0.5268], ["Si", 0.0001, 0.8348, 0.5267], ["Si", 0.0002, 0.3341, 0.5272], ["C", 0.1667, 0.5, 0.5132], ["C", 0.3333, 0.8333, 0.5132], ["C", 0.1667, 1.0, 0.5132], ["C", 0.3333, 0.3333, 0.5132], ["C", 0.5, 0.6667, 0.5132], ["C", 0.5, 0.1667, 0.5132], ["C", 0.6667, 0.5, 0.5132], ["C", 0.8333, 0.8333, 0.5132], ["C", 0.6667, 1.0, 0.5132], ["C", 0.8333, 0.3333, 0.5132], ["C", 0.0, 0.6667, 0.5132], ["C", 0.0, 0.1667, 0.5132], ["Si", 0.1667, 0.5, 0.4731], ["Si", 0.3333, 0.8333, 0.4731], ["Si", 0.1667, 1.0, 0.4731], ["Si", 0.3333, 0.3333, 0.4731], ["Si", 0.5, 0.6667, 0.4731], ["Si", 0.5, 0.1667, 0.4731], ["Si", 0.6667, 0.5, 0.4731], ["Si", 0.8333, 0.8333, 0.4731], ["Si", 0.6667, 1.0, 0.4731], ["Si", 0.8333, 0.3333, 0.4731], ["Si", 0.0, 0.6667, 0.4731], ["Si", 0.0, 0.1667, 0.4731], ["C", 0.1667, 0.6667, 0.4598], ["C", 0.3333, 0.0, 0.4598], ["C", 0.1667, 0.1667, 0.4598], ["C", 0.3333, 0.5, 0.4598], ["C", 0.5, 0.8333, 0.4598], ["C", 0.5, 0.3333, 0.4598], ["C", 0.6667, 0.6667, 0.4598], ["C", 0.8333, 0.0, 0.4598], ["C", 0.6667, 0.1667, 0.4598], ["C", 0.8333, 0.5, 0.4598], ["C", 0.0, 0.8333, 0.4598], ["C", 0.0, 0.3333, 0.4598], ["Si", 0.1667, 0.6667, 0.4198], ["Si", 0.3333, 0.0, 0.4198], ["Si", 0.1667, 0.1667, 0.4198], ["Si", 0.3333, 0.5, 0.4198], ["Si", 0.5, 0.8333, 0.4198], ["Si", 0.5, 0.3333, 0.4198], ["Si", 0.6667, 0.6667, 0.4198], ["Si", 0.8333, 0.0, 0.4198], ["Si", 0.6667, 0.1667, 0.4198], ["Si", 0.8333, 0.5, 0.4198], ["Si", 0.0, 0.8333, 0.4198], ["Si", 0.0, 0.3333, 0.4198], ["C", 1.0, 0.5, 0.4066], ["C", 0.1667, 0.8333, 0.4066], ["C", 0.0, 0.0, 0.4066], ["C", 0.1667, 0.3333, 0.4066], ["C", 0.3333, 0.6667, 0.4066], ["C", 0.3333, 0.1667, 0.4066], ["C", 0.5, 0.5, 0.4066], ["C", 0.6667, 0.8333, 0.4066], ["C", 0.5, 1.0, 0.4066], ["C", 0.6667, 0.3333, 0.4066], ["C", 0.8333, 0.6667, 0.4066], ["C", 0.8333, 0.1667, 0.4066], ["Si", 1.0, 0.5, 0.3666], ["Si", 0.1667, 0.8333, 0.3666], ["Si", 0.0, 0.0, 0.3666], ["Si", 0.1667, 0.3333, 0.3666], ["Si", 0.3333, 0.6667, 0.3666], ["Si", 0.3333, 0.1667, 0.3666], ["Si", 0.5, 0.5, 0.3666], ["Si", 0.6667, 0.8333, 0.3666], ["Si", 0.5, 1.0, 0.3666], ["Si", 0.6667, 0.3333, 0.3666], ["Si", 0.8333, 0.6667, 0.3666], ["Si", 0.8333, 0.1667, 0.3666], ["C", 0.1667, 0.6667, 0.3533], ["C", 0.3333, 0.0, 0.3533], ["C", 0.1667, 0.1667, 0.3533], ["C", 0.3333, 0.5, 0.3533], ["C", 0.5, 0.8333, 0.3533], ["C", 0.5, 0.3333, 0.3533], ["C", 0.6667, 0.6667, 0.3533], ["C", 0.8333, 0.0, 0.3533], ["C", 0.6667, 0.1667, 0.3533], ["C", 0.8333, 0.5, 0.3533], ["C", 0.0, 0.8333, 0.3533], ["C", 0.0, 0.3333, 0.3533], ["H", 0.1667, 0.6667, 0.3306], ["H", 0.3333, 0.0, 0.3306], ["H", 0.1667, 0.1667, 0.3306], ["H", 0.3333, 0.5, 0.3306], ["H", 0.5, 0.8333, 0.3306], ["H", 0.5, 0.3333, 0.3306], ["H", 0.6667, 0.6667, 0.3306], ["H", 0.8333, 0.0, 0.3306], ["H", 0.6667, 0.1667, 0.3306], ["H", 0.8333, 0.5, 0.3306], ["H", 0.0, 0.8333, 0.3306], ["H", 0.0, 0.3333, 0.3306], ["Si", 0.9958, 0.4963, 0.9989], ["Si", 0.1649, 0.8302, 0.0002], ["Si", 0.9902, 0.9974, 0.003], ["Si", 0.1662, 0.3342, 0.9995], ["Si", 0.3305, 0.6652, 0.999], ["Si", 0.3282, 0.1645, 0.9992], ["Si", 0.4944, 0.496, 0.9992], ["Si", 0.6567, 0.8267, 0.0028], ["Si", 0.4971, 0.9996, 0.9988], ["Si", 0.6647, 0.334, 0.9998], ["Si", 0.8268, 0.6643, 0.998], ["Si", 0.8282, 0.1648, 0.9999], ["C", 0.1626, 0.6629, 0.0127], ["C", 0.33, 0.9989, 0.0129], ["C", 0.1622, 0.1652, 0.0132], ["C", 0.3313, 0.4998, 0.013], ["C", 0.4932, 0.832, 0.0138], ["C", 0.4957, 0.3307, 0.0126], ["C", 0.6619, 0.6614, 0.0134], ["C", 0.8248, 0.9977, 0.0147], ["C", 0.6632, 0.1663, 0.013], ["C", 0.8315, 0.5009, 0.0126], ["C", 0.9961, 0.8303, 0.0125], ["C", 0.9972, 0.331, 0.0127], ["Si", 0.166, 0.6658, 0.0529], ["Si", 0.3331, 0.0, 0.053], ["Si", 0.1664, 0.1669, 0.0533], ["Si", 0.3332, 0.5004, 0.053], ["Si", 0.4983, 0.8332, 0.0534], ["Si", 0.4993, 0.3328, 0.0529], ["Si", 0.6658, 0.665, 0.0533], ["Si", 0.8318, 0.0002, 0.0541], ["Si", 0.6659, 0.1665, 0.053], ["Si", 0.8332, 0.5005, 0.0528], ["Si", 0.9993, 0.8321, 0.0531], ["Si", 0.9996, 0.3331, 0.0529], ["C", 0.1667, 0.5, 0.0665], ["C", 0.3333, 0.8333, 0.0665], ["C", 0.1667, 1.0, 0.0665], ["C", 0.3333, 0.3333, 0.0665], ["C", 0.5, 0.6667, 0.0665], ["C", 0.5, 0.1667, 0.0665], ["C", 0.6667, 0.5, 0.0665], ["C", 0.8333, 0.8333, 0.0665], ["C", 0.6667, 1.0, 0.0665], ["C", 0.8333, 0.3333, 0.0665], ["C", 0.0, 0.6667, 0.0665], ["C", 0.0, 0.1667, 0.0665], ["Si", 0.1667, 0.5, 0.1065], ["Si", 0.3333, 0.8333, 0.1065], ["Si", 0.1667, 1.0, 0.1065], ["Si", 0.3333, 0.3333, 0.1065], ["Si", 0.5, 0.6667, 0.1065], ["Si", 0.5, 0.1667, 0.1065], ["Si", 0.6667, 0.5, 0.1065], ["Si", 0.8333, 0.8333, 0.1065], ["Si", 0.6667, 1.0, 0.1065], ["Si", 0.8333, 0.3333, 0.1065], ["Si", 0.0, 0.6667, 0.1065], ["Si", 0.0, 0.1667, 0.1065], ["C", 0.1667, 0.6667, 0.1198], ["C", 0.3333, 0.0, 0.1198], ["C", 0.1667, 0.1667, 0.1198], ["C", 0.3333, 0.5, 0.1198], ["C", 0.5, 0.8333, 0.1198], ["C", 0.5, 0.3333, 0.1198], ["C", 0.6667, 0.6667, 0.1198], ["C", 0.8333, 0.0, 0.1198], ["C", 0.6667, 0.1667, 0.1198], ["C", 0.8333, 0.5, 0.1198], ["C", 0.0, 0.8333, 0.1198], ["C", 0.0, 0.3333, 0.1198], ["Si", 0.1667, 0.6667, 0.1598], ["Si", 0.3333, 0.0, 0.1598], ["Si", 0.1667, 0.1667, 0.1598], ["Si", 0.3333, 0.5, 0.1598], ["Si", 0.5, 0.8333, 0.1598], ["Si", 0.5, 0.3333, 0.1598], ["Si", 0.6667, 0.6667, 0.1598], ["Si", 0.8333, 0.0, 0.1598], ["Si", 0.6667, 0.1667, 0.1598], ["Si", 0.8333, 0.5, 0.1598], ["Si", 0.0, 0.8333, 0.1598], ["Si", 0.0, 0.3333, 0.1598], ["C", 1.0, 0.5, 0.173], ["C", 0.1667, 0.8333, 0.173], ["C", 0.0, 0.0, 0.173], ["C", 0.1667, 0.3333, 0.173], ["C", 0.3333, 0.6667, 0.173], ["C", 0.3333, 0.1667, 0.173], ["C", 0.5, 0.5, 0.173], ["C", 0.6667, 0.8333, 0.173], ["C", 0.5, 1.0, 0.173], ["C", 0.6667, 0.3333, 0.173], ["C", 0.8333, 0.6667, 0.173], ["C", 0.8333, 0.1667, 0.173], ["Si", 1.0, 0.5, 0.213], ["Si", 0.1667, 0.8333, 0.213], ["Si", 0.0, 0.0, 0.213], ["Si", 0.1667, 0.3333, 0.213], ["Si", 0.3333, 0.6667, 0.213], ["Si", 0.3333, 0.1667, 0.213], ["Si", 0.5, 0.5, 0.213], ["Si", 0.6667, 0.8333, 0.213], ["Si", 0.5, 1.0, 0.213], ["Si", 0.6667, 0.3333, 0.213], ["Si", 0.8333, 0.6667, 0.213], ["Si", 0.8333, 0.1667, 0.213], ["C", 0.1667, 0.6667, 0.2264], ["C", 0.3333, 0.0, 0.2264], ["C", 0.1667, 0.1667, 0.2264], ["C", 0.3333, 0.5, 0.2264], ["C", 0.5, 0.8333, 0.2264], ["C", 0.5, 0.3333, 0.2264], ["C", 0.6667, 0.6667, 0.2264], ["C", 0.8333, 0.0, 0.2264], ["C", 0.6667, 0.1667, 0.2264], ["C", 0.8333, 0.5, 0.2264], ["C", 0.0, 0.8333, 0.2264], ["C", 0.0, 0.3333, 0.2264], ["H", 0.1667, 0.6667, 0.249], ["H", 0.3333, 0.0, 0.249], ["H", 0.1667, 0.1667, 0.249], ["H", 0.3333, 0.5, 0.249], ["H", 0.5, 0.8333, 0.249], ["H", 0.5, 0.3333, 0.249], ["H", 0.6667, 0.6667, 0.249], ["H", 0.8333, 0.0, 0.249], ["H", 0.6667, 0.1667, 0.249], ["H", 0.8333, 0.5, 0.249], ["H", 0.0, 0.8333, 0.249], ["H", 0.0, 0.3333, 0.249], ["O", 0.3008, 0.8112, 0.9088], ["O", 0.828, 0.1445, 0.7597], ["N", 0.8337, 0.1866, 0.6185], ["Y", 0.6082, 0.657, 0.9328], ["Y", 0.2591, 0.3438, 0.711], ["O", 0.4032, 0.6847, 0.8482], ["O", 0.6731, 0.3357, 0.9651], ["Y", 0.3267, 0.0295, 0.6429], ["N", 0.3605, 0.0193, 0.7192], ["O", 0.1899, 0.7874, 0.8509], ["N", 0.7266, 0.2653, 0.9123], ["O", 0.6576, 0.325, 0.6144], ["Y", 0.4976, 0.2143, 0.8227], ["O", 0.128, 0.0394, 0.8574], ["O", 0.1733, 0.832, 0.965], ["O", 0.8321, 0.8872, 0.7236], ["O", 0.8343, 0.6686, 0.6138], ["N", 0.0234, 0.5282, 0.6186], ["O", 0.6663, 0.8292, 0.6112], ["Y", 0.6323, 0.7022, 0.7064], ["O", 0.9635, 0.9873, 0.9684], ["Y", 0.2173, 0.6196, 0.878], ["Y", 0.2534, 0.9613, 0.8825], ["O", 0.8813, 0.1201, 0.8625], ["N", 0.1346, 0.1369, 0.7385], ["Y", 0.0676, 0.8944, 0.8201], ["Ga", 0.0662, 0.5135, 0.8109], ["O", 0.7337, 0.7893, 0.8549], ["O", 0.5276, 0.5244, 0.6133], ["Ga", 0.7302, 0.3697, 0.7689], ["Ga", 0.8704, 0.5619, 0.701], ["O", 0.2961, 0.0144, 0.8077], ["Y", 0.0218, 0.6526, 0.7603], ["O", 0.4871, 0.4903, 0.9644], ["Ga", 0.656, 0.1551, 0.6303], ["Y", 0.1218, 0.9846, 0.9427], ["Y", 0.5449, 0.2478, 0.705], ["O", 0.0498, 0.8626, 0.7727], ["Ga", 0.5907, 0.3089, 0.8949], ["O", 0.5679, 0.0456, 0.8322], ["O", 0.3339, 0.6738, 0.9644], ["Y", 0.3738, 0.6388, 0.7594], ["Y", 0.5965, 0.0255, 0.7573], ["O", 0.1573, 0.4729, 0.7314], ["Y", 0.9336, 0.0099, 0.7645], ["N", 0.961, 0.0323, 0.8109], ["Y", 0.0182, 0.3365, 0.6462], ["Y", 0.7981, 0.8008, 0.644], ["O", 0.3422, 0.1947, 0.6146], ["Y", 0.1756, 0.5968, 0.6934], ["O", 0.6675, 0.1295, 0.7142], ["O", 0.0973, 0.1721, 0.9179], ["O", 0.8164, 0.6595, 0.963], ["Ga", 0.3419, 0.832, 0.9465], ["O", 0.1787, 0.341, 0.6151], ["O", 0.9895, 0.4844, 0.9641], ["N", 0.7544, 0.609, 0.678], ["Y", 0.1198, 0.2285, 0.838], ["Ga", 0.5183, 0.8257, 0.6325], ["Ga", 0.0589, 0.0815, 0.6525], ["O", 0.5551, 0.1458, 0.6641], ["O", 0.0658, 0.7141, 0.7153], ["Y", 0.3327, 0.3276, 0.9303], ["N", 0.8168, 0.4451, 0.7345], ["N", 0.0121, 0.1774, 0.6821], ["O", 0.3781, 0.3526, 0.8362], ["O", 0.3889, 0.2864, 0.6806], ["Y", 0.5089, 0.5654, 0.8595], ["N", 0.0781, 0.9482, 0.6766], ["Y", 0.9173, 0.9527, 0.8838], ["O", 0.4563, 0.5224, 0.7322], ["Y", 0.369, 0.3942, 0.6422], ["O", 0.3128, 0.1645, 0.9645], ["N", 0.5468, 0.2156, 0.774], ["O", 0.6518, 0.5018, 0.9088], ["Y", 0.2758, 0.0608, 0.7599], ["Ga", 0.0104, 0.0261, 0.7064], ["Y", 0.8425, 0.5073, 0.9335], ["O", 0.653, 0.8185, 0.9683], ["N", 0.4942, 0.9842, 0.6165], ["Ga", 0.7997, 0.9803, 0.9509], ["O", 0.6552, 0.3381, 0.8572], ["Ga", 0.1862, 0.6986, 0.6324], ["O", 0.4035, 0.5333, 0.9023], ["Y", 0.3714, 0.8343, 0.8196], ["O", 0.7632, 0.8834, 0.918], ["N", 0.4954, 0.0003, 0.9624], ["Y", 0.848, 0.3065, 0.8685], ["Y", 0.5091, 0.9349, 0.6903], ["O", 0.177, 0.3431, 0.9649], ["O", 0.3424, 0.68, 0.6146], ["N", 0.5965, 0.8067, 0.6674], ["Y", 0.7311, 0.9587, 0.8289], ["O", 0.1809, 0.8496, 0.6133], ["N", 0.9414, 0.4501, 0.6791], ["Y", 0.8179, 0.4982, 0.6416], ["O", 0.3939, 0.1894, 0.902], ["O", 0.0498, 0.8674, 0.9046], ["Ga", 0.6496, 0.1634, 0.9459], ["O", 0.4839, 0.8067, 0.7283], ["Y", 0.8991, 0.28, 0.7196], ["Ga", 0.194, 0.8912, 0.6969], ["O", 0.2512, 0.4688, 0.6709], ["N", 0.9906, 0.9922, 0.6189], ["O", 0.8828, 0.4851, 0.7942], ["N", 0.8205, 0.156, 0.9626], ["O", 0.5402, 0.8401, 0.7879], ["N", 0.2009, 0.6573, 0.787], ["Y", 0.0118, 0.3187, 0.9355], ["N", 0.2772, 0.8087, 0.6671], ["O", 0.0123, 0.4696, 0.9022], ["N", 0.0655, 0.4221, 0.8429]]}, "structure_after_r2scan": {"lattice_angstrom": [[9.228, 5.328, 0.0], [-9.228, 5.328, 0.0], [0.0, 0.0, 47.281]], "sites_fractional": [["Si", 0.0076, 0.5063, 0.5817], ["Si", 0.1695, 0.8395, 0.5786], ["Si", 0.0, 0.0028, 0.5828], ["Si", 0.1705, 0.3354, 0.5802], ["Si", 0.3371, 0.6686, 0.5785], ["Si", 0.336, 0.1745, 0.5798], ["Si", 0.5091, 0.5082, 0.5792], ["Si", 0.6712, 0.8362, 0.5768], ["Si", 0.4995, 0.9964, 0.5796], ["Si", 0.6652, 0.3324, 0.579], ["Si", 0.8365, 0.6687, 0.5788], ["Si", 0.8352, 0.1712, 0.5821], ["C", 0.1707, 0.6713, 0.5665], ["C", 0.3366, 0.0059, 0.5667], ["C", 0.167, 0.1677, 0.5672], ["C", 0.337, 0.5022, 0.5667], ["C", 0.5016, 0.8334, 0.5653], ["C", 0.5026, 0.3377, 0.5661], ["C", 0.6726, 0.6705, 0.5649], ["C", 0.8373, 0.0058, 0.5669], ["C", 0.6666, 0.1662, 0.5668], ["C", 0.836, 0.5, 0.5673], ["C", 0.0019, 0.8371, 0.5669], ["C", 0.0038, 0.3372, 0.5678], ["Si", 0.1669, 0.6668, 0.5264], ["Si", 0.3341, 0.0015, 0.5265], ["Si", 0.1658, 0.1661, 0.527], ["Si", 0.3337, 0.5001, 0.5265], ["Si", 0.5, 0.8334, 0.5258], ["Si", 0.5002, 0.3339, 0.5263], ["Si", 0.6677, 0.6669, 0.5257], ["Si", 0.8349, 0.0018, 0.5268], ["Si", 0.6667, 0.1661, 0.5267], ["Si", 0.834, 0.4996, 0.5268], ["Si", 0.0, 0.8345, 0.5267], ["Si", 0.0003, 0.3337, 0.5272], ["C", 0.1667, 0.5, 0.5132], ["C", 0.3333, 0.8333, 0.5132], ["C", 0.1667, 1.0, 0.5132], ["C", 0.3333, 0.3333, 0.5132], ["C", 0.5, 0.6667, 0.5132], ["C", 0.5, 0.1667, 0.5132], ["C", 0.6667, 0.5, 0.5132], ["C", 0.8333, 0.8333, 0.5132], ["C", 0.6667, 1.0, 0.5132], ["C", 0.8333, 0.3333, 0.5132], ["C", 0.0, 0.6667, 0.5132], ["C", 0.0, 0.1667, 0.5132], ["Si", 0.1667, 0.5, 0.4731], ["Si", 0.3333, 0.8333, 0.4731], ["Si", 0.1667, 1.0, 0.4731], ["Si", 0.3333, 0.3333, 0.4731], ["Si", 0.5, 0.6667, 0.4731], ["Si", 0.5, 0.1667, 0.4731], ["Si", 0.6667, 0.5, 0.4731], ["Si", 0.8333, 0.8333, 0.4731], ["Si", 0.6667, 1.0, 0.4731], ["Si", 0.8333, 0.3333, 0.4731], ["Si", 0.0, 0.6667, 0.4731], ["Si", 0.0, 0.1667, 0.4731], ["C", 0.1667, 0.6667, 0.4598], ["C", 0.3333, 0.0, 0.4598], ["C", 0.1667, 0.1667, 0.4598], ["C", 0.3333, 0.5, 0.4598], ["C", 0.5, 0.8333, 0.4598], ["C", 0.5, 0.3333, 0.4598], ["C", 0.6667, 0.6667, 0.4598], ["C", 0.8333, 0.0, 0.4598], ["C", 0.6667, 0.1667, 0.4598], ["C", 0.8333, 0.5, 0.4598], ["C", 0.0, 0.8333, 0.4598], ["C", 0.0, 0.3333, 0.4598], ["Si", 0.1667, 0.6667, 0.4198], ["Si", 0.3333, 0.0, 0.4198], ["Si", 0.1667, 0.1667, 0.4198], ["Si", 0.3333, 0.5, 0.4198], ["Si", 0.5, 0.8333, 0.4198], ["Si", 0.5, 0.3333, 0.4198], ["Si", 0.6667, 0.6667, 0.4198], ["Si", 0.8333, 0.0, 0.4198], ["Si", 0.6667, 0.1667, 0.4198], ["Si", 0.8333, 0.5, 0.4198], ["Si", 0.0, 0.8333, 0.4198], ["Si", 0.0, 0.3333, 0.4198], ["C", 1.0, 0.5, 0.4066], ["C", 0.1667, 0.8333, 0.4066], ["C", 0.0, 0.0, 0.4066], ["C", 0.1667, 0.3333, 0.4066], ["C", 0.3333, 0.6667, 0.4066], ["C", 0.3333, 0.1667, 0.4066], ["C", 0.5, 0.5, 0.4066], ["C", 0.6667, 0.8333, 0.4066], ["C", 0.5, 1.0, 0.4066], ["C", 0.6667, 0.3333, 0.4066], ["C", 0.8333, 0.6667, 0.4066], ["C", 0.8333, 0.1667, 0.4066], ["Si", 1.0, 0.5, 0.3666], ["Si", 0.1667, 0.8333, 0.3666], ["Si", 0.0, 0.0, 0.3666], ["Si", 0.1667, 0.3333, 0.3666], ["Si", 0.3333, 0.6667, 0.3666], ["Si", 0.3333, 0.1667, 0.3666], ["Si", 0.5, 0.5, 0.3666], ["Si", 0.6667, 0.8333, 0.3666], ["Si", 0.5, 1.0, 0.3666], ["Si", 0.6667, 0.3333, 0.3666], ["Si", 0.8333, 0.6667, 0.3666], ["Si", 0.8333, 0.1667, 0.3666], ["C", 0.1667, 0.6667, 0.3533], ["C", 0.3333, 0.0, 0.3533], ["C", 0.1667, 0.1667, 0.3533], ["C", 0.3333, 0.5, 0.3533], ["C", 0.5, 0.8333, 0.3533], ["C", 0.5, 0.3333, 0.3533], ["C", 0.6667, 0.6667, 0.3533], ["C", 0.8333, 0.0, 0.3533], ["C", 0.6667, 0.1667, 0.3533], ["C", 0.8333, 0.5, 0.3533], ["C", 0.0, 0.8333, 0.3533], ["C", 0.0, 0.3333, 0.3533], ["H", 0.1667, 0.6667, 0.3306], ["H", 0.3333, 0.0, 0.3306], ["H", 0.1667, 0.1667, 0.3306], ["H", 0.3333, 0.5, 0.3306], ["H", 0.5, 0.8333, 0.3306], ["H", 0.5, 0.3333, 0.3306], ["H", 0.6667, 0.6667, 0.3306], ["H", 0.8333, 0.0, 0.3306], ["H", 0.6667, 0.1667, 0.3306], ["H", 0.8333, 0.5, 0.3306], ["H", 0.0, 0.8333, 0.3306], ["H", 0.0, 0.3333, 0.3306], ["Si", 0.9964, 0.4949, 0.999], ["Si", 0.1656, 0.829, 0.0003], ["Si", 0.9908, 0.9962, 0.0029], ["Si", 0.1668, 0.3329, 0.9996], ["Si", 0.3307, 0.6639, 0.9992], ["Si", 0.3286, 0.1633, 0.9993], ["Si", 0.4946, 0.4948, 0.9993], ["Si", 0.6569, 0.8251, 0.0026], ["Si", 0.4974, 0.9984, 0.9988], ["Si", 0.6649, 0.3328, 0.9998], ["Si", 0.8272, 0.6628, 0.998], ["Si", 0.8289, 0.1631, 1.0], ["C", 0.1628, 0.6618, 0.0127], ["C", 0.3305, 0.9979, 0.0129], ["C", 0.1625, 0.164, 0.0132], ["C", 0.3316, 0.4986, 0.013], ["C", 0.4941, 0.831, 0.0138], ["C", 0.4963, 0.3297, 0.0125], ["C", 0.6622, 0.6605, 0.0133], ["C", 0.8252, 0.9959, 0.0146], ["C", 0.6639, 0.1655, 0.0129], ["C", 0.8318, 0.4995, 0.0125], ["C", 0.9967, 0.8294, 0.0124], ["C", 0.9979, 0.3299, 0.0126], ["Si", 0.166, 0.6655, 0.0529], ["Si", 0.3331, 0.9998, 0.0529], ["Si", 0.1664, 0.1666, 0.0532], ["Si", 0.3332, 0.5001, 0.053], ["Si", 0.4984, 0.833, 0.0533], ["Si", 0.4993, 0.3325, 0.0528], ["Si", 0.6658, 0.6647, 0.0532], ["Si", 0.8317, 0.9998, 0.054], ["Si", 0.666, 0.1662, 0.053], ["Si", 0.8332, 0.5003, 0.0527], ["Si", 0.9994, 0.8318, 0.053], ["Si", 0.9996, 0.3328, 0.0529], ["C", 0.1667, 0.5, 0.0665], ["C", 0.3333, 0.8333, 0.0665], ["C", 0.1667, 1.0, 0.0665], ["C", 0.3333, 0.3333, 0.0665], ["C", 0.5, 0.6667, 0.0665], ["C", 0.5, 0.1667, 0.0665], ["C", 0.6667, 0.5, 0.0665], ["C", 0.8333, 0.8333, 0.0665], ["C", 0.6667, 1.0, 0.0665], ["C", 0.8333, 0.3333, 0.0665], ["C", 0.0, 0.6667, 0.0665], ["C", 0.0, 0.1667, 0.0665], ["Si", 0.1667, 0.5, 0.1065], ["Si", 0.3333, 0.8333, 0.1065], ["Si", 0.1667, 1.0, 0.1065], ["Si", 0.3333, 0.3333, 0.1065], ["Si", 0.5, 0.6667, 0.1065], ["Si", 0.5, 0.1667, 0.1065], ["Si", 0.6667, 0.5, 0.1065], ["Si", 0.8333, 0.8333, 0.1065], ["Si", 0.6667, 1.0, 0.1065], ["Si", 0.8333, 0.3333, 0.1065], ["Si", 0.0, 0.6667, 0.1065], ["Si", 0.0, 0.1667, 0.1065], ["C", 0.1667, 0.6667, 0.1198], ["C", 0.3333, 0.0, 0.1198], ["C", 0.1667, 0.1667, 0.1198], ["C", 0.3333, 0.5, 0.1198], ["C", 0.5, 0.8333, 0.1198], ["C", 0.5, 0.3333, 0.1198], ["C", 0.6667, 0.6667, 0.1198], ["C", 0.8333, 0.0, 0.1198], ["C", 0.6667, 0.1667, 0.1198], ["C", 0.8333, 0.5, 0.1198], ["C", 0.0, 0.8333, 0.1198], ["C", 0.0, 0.3333, 0.1198], ["Si", 0.1667, 0.6667, 0.1598], ["Si", 0.3333, 0.0, 0.1598], ["Si", 0.1667, 0.1667, 0.1598], ["Si", 0.3333, 0.5, 0.1598], ["Si", 0.5, 0.8333, 0.1598], ["Si", 0.5, 0.3333, 0.1598], ["Si", 0.6667, 0.6667, 0.1598], ["Si", 0.8333, 0.0, 0.1598], ["Si", 0.6667, 0.1667, 0.1598], ["Si", 0.8333, 0.5, 0.1598], ["Si", 0.0, 0.8333, 0.1598], ["Si", 0.0, 0.3333, 0.1598], ["C", 1.0, 0.5, 0.173], ["C", 0.1667, 0.8333, 0.173], ["C", 0.0, 0.0, 0.173], ["C", 0.1667, 0.3333, 0.173], ["C", 0.3333, 0.6667, 0.173], ["C", 0.3333, 0.1667, 0.173], ["C", 0.5, 0.5, 0.173], ["C", 0.6667, 0.8333, 0.173], ["C", 0.5, 1.0, 0.173], ["C", 0.6667, 0.3333, 0.173], ["C", 0.8333, 0.6667, 0.173], ["C", 0.8333, 0.1667, 0.173], ["Si", 1.0, 0.5, 0.213], ["Si", 0.1667, 0.8333, 0.213], ["Si", 0.0, 0.0, 0.213], ["Si", 0.1667, 0.3333, 0.213], ["Si", 0.3333, 0.6667, 0.213], ["Si", 0.3333, 0.1667, 0.213], ["Si", 0.5, 0.5, 0.213], ["Si", 0.6667, 0.8333, 0.213], ["Si", 0.5, 1.0, 0.213], ["Si", 0.6667, 0.3333, 0.213], ["Si", 0.8333, 0.6667, 0.213], ["Si", 0.8333, 0.1667, 0.213], ["C", 0.1667, 0.6667, 0.2264], ["C", 0.3333, 0.0, 0.2264], ["C", 0.1667, 0.1667, 0.2264], ["C", 0.3333, 0.5, 0.2264], ["C", 0.5, 0.8333, 0.2264], ["C", 0.5, 0.3333, 0.2264], ["C", 0.6667, 0.6667, 0.2264], ["C", 0.8333, 0.0, 0.2264], ["C", 0.6667, 0.1667, 0.2264], ["C", 0.8333, 0.5, 0.2264], ["C", 0.0, 0.8333, 0.2264], ["C", 0.0, 0.3333, 0.2264], ["H", 0.1667, 0.6667, 0.249], ["H", 0.3333, 0.0, 0.249], ["H", 0.1667, 0.1667, 0.249], ["H", 0.3333, 0.5, 0.249], ["H", 0.5, 0.8333, 0.249], ["H", 0.5, 0.3333, 0.249], ["H", 0.6667, 0.6667, 0.249], ["H", 0.8333, 0.0, 0.249], ["H", 0.6667, 0.1667, 0.249], ["H", 0.8333, 0.5, 0.249], ["H", 0.0, 0.8333, 0.249], ["H", 0.0, 0.3333, 0.249], ["O", 0.3071, 0.8085, 0.9091], ["O", 0.838, 0.1404, 0.7592], ["N", 0.8336, 0.186, 0.6185], ["Y", 0.6133, 0.6544, 0.9333], ["Y", 0.2665, 0.3416, 0.7111], ["O", 0.4128, 0.6818, 0.8485], ["O", 0.6744, 0.3342, 0.965], ["Y", 0.3277, 0.0258, 0.643], ["N", 0.3659, 0.0112, 0.7193], ["O", 0.2002, 0.7852, 0.8512], ["N", 0.7322, 0.2617, 0.9125], ["O", 0.6557, 0.321, 0.6145], ["Y", 0.5062, 0.2087, 0.8222], ["O", 0.1339, 0.0331, 0.8575], ["O", 0.1743, 0.8301, 0.965], ["O", 0.8412, 0.8836, 0.7233], ["O", 0.8329, 0.6638, 0.6136], ["N", 0.0237, 0.5253, 0.6186], ["O", 0.6649, 0.8272, 0.6112], ["Y", 0.6389, 0.6993, 0.7064], ["O", 0.9648, 0.9861, 0.9681], ["Y", 0.2277, 0.6164, 0.879], ["Y", 0.2592, 0.9573, 0.8832], ["O", 0.8875, 0.1154, 0.8621], ["N", 0.1449, 0.1329, 0.7386], ["Y", 0.078, 0.8899, 0.8204], ["Ga", 0.0749, 0.5082, 0.8111], ["O", 0.74, 0.7836, 0.8547], ["O", 0.526, 0.5222, 0.6134], ["Ga", 0.7374, 0.3652, 0.7688], ["Ga", 0.8761, 0.5586, 0.7007], ["O", 0.3054, 0.0101, 0.8076], ["Y", 0.0294, 0.645, 0.7603], ["O", 0.4884, 0.4886, 0.9644], ["Ga", 0.6555, 0.1518, 0.6303], ["Y", 0.1238, 0.9829, 0.943], ["Y", 0.5515, 0.2443, 0.7056], ["O", 0.0576, 0.8554, 0.7729], ["Ga", 0.5953, 0.3041, 0.8951], ["O", 0.5772, 0.0414, 0.8312], ["O", 0.3337, 0.671, 0.9646], ["Y", 0.3843, 0.6363, 0.7595], ["Y", 0.607, 0.0214, 0.7576], ["O", 0.165, 0.4709, 0.7312], ["Y", 0.9433, 0.006, 0.7644], ["N", 0.9705, 0.0276, 0.8108], ["Y", 0.0184, 0.3321, 0.6456], ["Y", 0.7958, 0.7958, 0.6433], ["O", 0.3408, 0.1897, 0.6149], ["Y", 0.1813, 0.5918, 0.6931], ["O", 0.6742, 0.1256, 0.7144], ["O", 0.1002, 0.1686, 0.9174], ["O", 0.8165, 0.6566, 0.9629], ["Ga", 0.3436, 0.8299, 0.9471], ["O", 0.1809, 0.3387, 0.6151], ["O", 0.9898, 0.4811, 0.9641], ["N", 0.7613, 0.6083, 0.6779], ["Y", 0.1246, 0.2216, 0.8385], ["Ga", 0.5168, 0.8216, 0.6325], ["Ga", 0.0581, 0.0773, 0.6523], ["O", 0.5584, 0.1425, 0.6646], ["O", 0.0711, 0.7096, 0.7152], ["Y", 0.3349, 0.3255, 0.9309], ["N", 0.8201, 0.4415, 0.7342], ["N", 0.0118, 0.1718, 0.6823], ["O", 0.3853, 0.3481, 0.836], ["O", 0.3994, 0.2883, 0.6814], ["Y", 0.5158, 0.56, 0.8602], ["N", 0.093, 0.9535, 0.676], ["Y", 0.9225, 0.9473, 0.884], ["O", 0.4641, 0.5196, 0.7324], ["Y", 0.3715, 0.3892, 0.6423], ["O", 0.3137, 0.1623, 0.9645], ["N", 0.554, 0.2095, 0.7733], ["O", 0.6539, 0.4981, 0.9083], ["Y", 0.283, 0.0536, 0.7599], ["Ga", 0.0199, 0.0235, 0.7063], ["Y", 0.8452, 0.5058, 0.9339], ["O", 0.6529, 0.8168, 0.968], ["N", 0.4951, 0.9815, 0.6166], ["Ga", 0.8005, 0.9779, 0.951], ["O", 0.6601, 0.3303, 0.8574], ["Ga", 0.1866, 0.6957, 0.6321], ["O", 0.4057, 0.531, 0.9021], ["Y", 0.3802, 0.8285, 0.82], ["O", 0.7696, 0.8809, 0.918], ["N", 0.4965, 0.9996, 0.9623], ["Y", 0.8554, 0.3038, 0.8687], ["Y", 0.5148, 0.932, 0.6906], ["O", 0.1775, 0.3394, 0.9649], ["O", 0.3419, 0.6777, 0.6144], ["N", 0.5944, 0.7988, 0.6674], ["Y", 0.739, 0.9536, 0.8289], ["O", 0.1815, 0.8474, 0.6135], ["N", 0.945, 0.4455, 0.6791], ["Y", 0.819, 0.4937, 0.6412], ["O", 0.3979, 0.1861, 0.9023], ["O", 0.0547, 0.8639, 0.9049], ["Ga", 0.6532, 0.1628, 0.9465], ["O", 0.4951, 0.8052, 0.7288], ["Y", 0.9054, 0.2751, 0.7188], ["Ga", 0.199, 0.8862, 0.6969], ["O", 0.2543, 0.4616, 0.6713], ["N", 0.9864, 0.9881, 0.6189], ["O", 0.8911, 0.4795, 0.794], ["N", 0.8214, 0.1531, 0.9627], ["O", 0.55, 0.8345, 0.788], ["N", 0.21, 0.6526, 0.7873], ["Y", 0.0125, 0.3152, 0.9357], ["N", 0.2793, 0.8036, 0.667], ["O", 0.0189, 0.4666, 0.9019], ["N", 0.0739, 0.417, 0.8432]]}, "definitions": "The barrier for holes is the channel's valence edge less the insulator's, and that for electrons is the insulator's conduction edge less the channel's. By our own rule, the glass's valence edge passes over one filled level for every 20 anions, which in oxides usually puts it 0.2 to 0.7 eV under the highest, and with nitrogen can put it further. Its conduction edge passes over up to as many empty levels that are spread over fewer than ten atoms.", "run_times": ["r²SCAN and HSE06 on the channel's crystal (8 atoms): 8 s on 16 vCPUs (Intel Xeon).", "melt, quench and vibrations of the glass with PET-MAD, 6 runs (106 atoms): 894 to 1,851 s each on 4 vCPUs (AMD EPYC, Intel Xeon).", "r²SCAN relaxation of the glass in the DFT code, 6 runs (106 atoms): 203 to 1,067 s each on 16 vCPUs (Intel Xeon).", "levels of the glass in the DFT code, once with HSE06 and twice with dielectric-dependent PBE0, 6 runs (106 atoms): 398 to 721 s each on 16 vCPUs (Intel Xeon).", "melt and quench of the insulator on the channel with PET-MAD, 10 runs (280 atoms): 864 to 1,593 s each on 16 vCPUs (AMD EPYC, Intel Xeon).", "r²SCAN relaxation of the stack in the DFT code, 10 runs (376 atoms): 306 to 758 s each on 16 vCPUs (Intel Xeon)."]}